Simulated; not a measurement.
{"formula": "Ba2YCu3O7", "space_group": "Pmmm", "property": "magnetic order and moments", "units": {"net spin moment": "μB per formula unit", "spin moment of Cu": "μB"}, "notes": ["An atom's calculated moment is the spin within a sphere whose radius is about 0.4 of its shortest bond. That isn't what is measured: in an ionic crystal it leaves out part of the ion's spin, a tenth in one test. So no difference from a measured moment is worked out.", "The measured volume is a single paper's, mostly at room temperature, and other papers' can differ from it by 1 or 2%.", "A ground state's magnetic order is among collinear orders.", "A ground state's net spin moment is of the spins alone.", "A ground state's spin moment of Cu is of the spin within an atomic sphere.", "A hybrid's magnetic order is among a few collinear orders from r²SCAN's search.", "The starting structure is a measured one from the Crystallography Open Database, with 13 atoms in the primitive cell.", "The ground states with a U are in r²SCAN+U (U = 3 eV on Cu).", "Each ground state has the lowest of a few collinear magnetic orders, which needn't be the real crystal's.", "A method without structure_from relaxed the crystal itself. Its time sums all of its runs on this crystal, with any search of magnetic orders. A method with structure_from starts from that ground state, whose runs its time leaves out, and so does one with relaxed_again_from, which then relaxes the crystal by its own method. Runs on elements and free atoms, which many crystals share, are mostly left out too. Machines differ, so like runs' times can differ severalfold. K-points are counted before symmetry."], "notes_on_several_methods": [{"methods": ["LAK", "MS2", "r²SCAN", "r²SCAN+D3", "r²SCAN+D4", "r²SCAN+rVV10", "SCAN"], "note": "The ground state's runs didn't search the filling of the open d or f shell, so a state of lower energy, perhaps with a gap, may have been missed."}], "calculated": {"the local density approximation": [{"method": "LDA", "program": "our DFT code", "values": {"magnetic order": "none", "net spin moment": 0.0, "spin moment of Cu": 0.0}, "volume_above_measured_percent": -5.9, "vCPU_hours": 0.5, "longest_run": "Our DFT code, LDA single point (26 atoms, 64 k-points, spin-polarised, light settings): 39 s on 4 vCPUs (AMD EPYC)"}], "GGAs": [{"method": "BLYP", "program": "our DFT code", "values": {"magnetic order": "none", "net spin moment": 0.0, "spin moment of Cu": 0.0}, "volume_above_measured_percent": 7.8, "vCPU_hours": 0.61, "longest_run": "Our DFT code, BLYP single point (26 atoms, 48 k-points, spin-polarised, light settings): 36 s on 4 vCPUs (Intel Xeon)"}, {"method": "PBE", "program": "our DFT code", "values": {"magnetic order": "none", "net spin moment": 0.0, "spin moment of Cu": 0.0}, "volume_above_measured_percent": 2.7, "vCPU_hours": 0.48, "longest_run": "Our DFT code, PBE single point (26 atoms, 48 k-points, spin-polarised, light settings): 39 s on 4 vCPUs (Intel Xeon)"}, {"method": "PBEsol", "program": "our DFT code", "values": {"magnetic order": "none", "net spin moment": 0.0, "spin moment of Cu": 0.0}, "volume_above_measured_percent": -2.5, "vCPU_hours": 0.53, "longest_run": "Our DFT code, PBEsol single point (26 atoms, 64 k-points, spin-polarised, light settings): 41 s on 4 vCPUs (Intel Xeon)"}, {"method": "revPBE", "program": "our DFT code", "values": {"magnetic order": "none", "net spin moment": 0.0, "spin moment of Cu": 0.0}, "volume_above_measured_percent": 5.7, "vCPU_hours": 0.65, "longest_run": "Our DFT code, revPBE single point (26 atoms, 48 k-points, spin-polarised, light settings): 46 s on 4 vCPUs (AMD EPYC)"}, {"method": "RPBE", "program": "our DFT code", "values": {"magnetic order": "none", "net spin moment": 0.0, "spin moment of Cu": 0.0}, "volume_above_measured_percent": 6.9, "vCPU_hours": 0.5, "longest_run": "Our DFT code, RPBE single point (26 atoms, 48 k-points, spin-polarised, light settings): 35 s on 4 vCPUs (AMD EPYC)"}], "GGAs with dispersion forces": [{"method": "BEEF-vdW", "program": "VASP 6.6.1", "values": {"magnetic order": "none", "net spin moment": 0.0, "spin moment of Cu": 0.0}, "volume_above_measured_percent": 4.8}, {"method": "optB86b-vdW", "program": "VASP 6.6.1", "values": {"magnetic order": "none", "net spin moment": 0.0, "spin moment of Cu": 0.0}, "volume_above_measured_percent": -0.1}, {"method": "PBE+D3", "program": "our DFT code", "values": {"magnetic order": "none", "net spin moment": 0.0, "spin moment of Cu": 0.0}, "volume_above_measured_percent": -0.1, "vCPU_hours": 0.56, "longest_run": "Our DFT code, PBE+D3 single point (26 atoms, 64 k-points, spin-polarised, light settings): 47 s on 4 vCPUs (Intel Xeon)"}, {"method": "rev-vdW-DF2", "program": "VASP 6.6.1", "values": {"magnetic order": "none", "net spin moment": 0.0, "spin moment of Cu": 0.0}, "volume_above_measured_percent": 0.3}, {"method": "revPBE+D3", "program": "our DFT code", "values": {"magnetic order": "none", "net spin moment": 0.0, "spin moment of Cu": 0.0}, "volume_above_measured_percent": 0.1, "vCPU_hours": 0.65, "longest_run": "Our DFT code, revPBE+D3 single point (26 atoms, 64 k-points, spin-polarised, light settings): 47 s on 4 vCPUs (AMD EPYC)"}, {"method": "rVV10", "program": "VASP 6.6.1", "values": {"magnetic order": "none", "net spin moment": 0.0, "spin moment of Cu": 0.0}, "volume_above_measured_percent": 3.7}, {"method": "vdW-DF-cx", "program": "VASP 6.6.1", "values": {"magnetic order": "none", "net spin moment": 0.0, "spin moment of Cu": 0.0}, "volume_above_measured_percent": -1.5}, {"method": "vdW-DF2", "program": "VASP 6.6.1", "values": {"magnetic order": "none", "net spin moment": 0.0, "spin moment of Cu": 0.0}, "volume_above_measured_percent": 9.8}, {"method": "vdW-DF3-opt2", "program": "VASP 6.6.1", "values": {"magnetic order": "none", "net spin moment": 0.0, "spin moment of Cu": 0.0}, "volume_above_measured_percent": -0.3}], "meta-GGAs": [{"method": "LAK", "program": "VASP 6.6.1", "qualified_as": {"net spin moment": "in its own antiferromagnetic order"}, "caution": "Some of these results are doubtful; see the notes after them.", "values": {"magnetic order": "antiferromagnetic", "net spin moment": 0.0, "spin moment of Cu": 0.53}, "volume_above_measured_percent": 4.3, "notes_on_the_results": {"notes": ["The order that is lowest in the list has no final run to set against this one, so the pattern of the opposed spins is in doubt."]}}, {"method": "MS2", "program": "VASP 6.6.1", "qualified_as": {"net spin moment": "in its own antiferromagnetic order"}, "notes": ["In our tests on magnetic metals, MS2's runs in VASP on one structure settled in states up to 0.17 eV per atom apart."], "values": {"magnetic order": "antiferromagnetic", "net spin moment": 0.0, "spin moment of Cu": 0.51}, "volume_above_measured_percent": -0.3}, {"method": "revTPSS", "program": "VASP 6.6.1", "values": {"magnetic order": "none", "net spin moment": 0.0, "spin moment of Cu": 0.0}, "volume_above_measured_percent": -0.5}, {"method": "r²SCAN", "program": "our DFT code", "qualified_as": {"net spin moment": "in its own antiferromagnetic order"}, "values": {"magnetic order": "antiferromagnetic", "net spin moment": 0.0, "spin moment of Cu": 0.4}, "volume_above_measured_percent": -0.2, "vCPU_hours": 2.2, "longest_run": "Our DFT code, r²SCAN single point (13 atoms, 486 k-points, spin-polarised): 1.7 min on 16 vCPUs (AMD EPYC)"}, {"method": "r²SCAN", "program": "VASP 6.6.1", "qualified_as": {"net spin moment": "in its own antiferromagnetic order"}, "values": {"magnetic order": "antiferromagnetic", "net spin moment": 0.0, "spin moment of Cu": 0.41}, "volume_above_measured_percent": -0.1}, {"method": "r²SCAN+D3", "program": "our DFT code", "qualified_as": {"net spin moment": "in its own antiferromagnetic order"}, "values": {"magnetic order": "antiferromagnetic", "net spin moment": 0.0, "spin moment of Cu": 0.4}, "volume_above_measured_percent": -1.4, "vCPU_hours": 2.2, "longest_run": "Our DFT code, r²SCAN+D3 single point (13 atoms, 486 k-points, spin-polarised): 76 s on 16 vCPUs (AMD EPYC)"}, {"method": "r²SCAN+D4", "program": "our DFT code", "qualified_as": {"net spin moment": "in its own antiferromagnetic order"}, "values": {"magnetic order": "antiferromagnetic", "net spin moment": 0.0, "spin moment of Cu": 0.4}, "volume_above_measured_percent": -1.0, "vCPU_hours": 3.5, "longest_run": "Our DFT code, r²SCAN+D4 single point with band energies (26 atoms, 243 k-points, bands at 110 k-points, spin-polarised): 3.2 min on 16 vCPUs (AMD EPYC)"}, {"method": "r²SCAN+rVV10", "program": "our DFT code", "qualified_as": {"net spin moment": "in its own antiferromagnetic order"}, "values": {"magnetic order": "antiferromagnetic", "net spin moment": 0.0, "spin moment of Cu": 0.4}, "volume_above_measured_percent": -1.5, "vCPU_hours": 2.3, "longest_run": "Our DFT code, r²SCAN+rVV10 single point (26 atoms, 243 k-points, spin-polarised): 2.0 min on 16 vCPUs (AMD EPYC)"}, {"method": "SCAN", "program": "VASP 6.6.1", "qualified_as": {"net spin moment": "in its own antiferromagnetic order"}, "values": {"magnetic order": "antiferromagnetic", "net spin moment": 0.0, "spin moment of Cu": 0.49}, "volume_above_measured_percent": -0.6}], "functionals with a Hubbard U": [{"method": "r²SCAN+U", "program": "our DFT code", "qualified_as": {"net spin moment": "in its own antiferromagnetic order"}, "values": {"magnetic order": "antiferromagnetic", "net spin moment": 0.0, "spin moment of Cu": 0.56}, "volume_above_measured_percent": 0.6, "vCPU_hours": 1.8, "H100_GPU_hours": 0.0065, "longest_run": "Our DFT code, r²SCAN+U relaxation (13 atoms, 486 k-points, spin-polarised, 4 steps): 2.7 min on 4 vCPUs (Intel Xeon)"}], "hybrid functionals": [{"method": "B3LYP", "program": "our DFT code", "qualified_as": {"magnetic order": "its energy against the other sort of order wasn't established"}, "values": {"magnetic order": "ferrimagnetic", "net spin moment": 0.03, "spin moment of Cu": 0.61}, "volume_above_measured_percent": 4.9, "vCPU_hours": 917, "longest_run": "Our DFT code, B3LYP relaxation, unfinished (26 atoms, 64 k-points, spin-polarised): 10 h on 32 vCPUs (Intel Xeon)"}, {"method": "HSEsol", "program": "our DFT code", "qualified_as": {"magnetic order": "undecided"}, "values": {"magnetic order": "ferrimagnetic", "net spin moment": 0.12, "spin moment of Cu": 0.64}, "volume_above_measured_percent": -2.7, "vCPU_hours": 1226, "longest_run": "Our DFT code, HSEsol relaxation, unfinished (26 atoms, 64 k-points, spin-polarised): 10 h on 32 vCPUs (AMD EPYC)"}, {"method": "r²SCAN0", "program": "our DFT code", "qualified_as": {"magnetic order": "its energy against the other sort of order wasn't established"}, "values": {"magnetic order": "ferrimagnetic", "net spin moment": 0.0, "spin moment of Cu": 0.73}, "volume_above_measured_percent": -0.6, "vCPU_hours": 393, "longest_run": "Our DFT code, r²SCAN0 relaxation, unfinished (26 atoms, 64 k-points, spin-polarised): 10 h on 32 vCPUs (Intel Xeon)"}, {"method": "r²SCANh", "program": "our DFT code", "qualified_as": {"magnetic order": "undecided", "net spin moment": "in its own antiferromagnetic order"}, "values": {"magnetic order": "antiferromagnetic", "net spin moment": 0.0, "spin moment of Cu": 0.59}, "volume_above_measured_percent": -0.3, "vCPU_hours": 450, "longest_run": "Our DFT code, r²SCANh relaxation (26 atoms, 64 k-points, spin-polarised, 8 steps): 7.9 h on 32 vCPUs (AMD EPYC)"}]}, "without_a_value": [{"methods": ["AM05 in VASP"], "why": "Our set-up doesn't run it."}, {"methods": ["optB88-vdW in VASP"], "why": "Our set-up doesn't run it."}, {"methods": ["HSE06 in our DFT code", "HSE06+D3 in our DFT code", "PBE0 in our DFT code"], "why": "It gave no result. It was stopped before it finished."}, {"methods": ["OFR2 in VASP"], "why": "Our set-up doesn't run it."}, {"methods": ["r²SCAN-L in VASP"], "why": "Our set-up doesn't run it."}]}